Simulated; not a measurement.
{"formula": "HgIn2NpBr6", "space_group": "R3", "property": "orbital make-up of the electronic states", "method": {"name": "r²SCAN+U (U = 1 eV on Np), with Löwdin's projections of the states", "program": "dft", "known_error": "We haven't tested it with a U on an f shell, and without a U another choice of orbitals often changes a share by 10 to 60% of itself, and typically moves a centre by 0.1 eV, or by 0.3 for an early metal's d and 0.7 for a metal's p."}, "notes": ["The DFT code projects the states on free atoms' orbitals, made orthogonal by Löwdin's method, and our own script averages over energy, so counts and shares are approximate.", "A shell's centre is the mean energy of the middle 80% of its filled states, over all its element's atoms, and its marks are the means around their 10% and 90% points. Its count includes its share of the bonds, so a formally empty shell has one too.", "Energies are from the valence-band top, and states are counted down to −12 eV, or −17 for Hg 5d, In 5s, In 5p, Np 6d and Br 4p. A shell may have gaps between its marks, so its centre is a mean and needn't be a level. Weight in a distant band can pull a mark far out, and the centre too.", "The U lowers the filled states of the shell that it acts on and raises the empty ones, so these figures depend on its size.", "In reality the 5f states of Np are much changed by spin–orbit coupling and by correlation, which are left out, so their figures are only a rough guide.", "The shares of the highest filled and the lowest empty state are means over any states that are degenerate with them. Those within 0.3 eV can differ, since a flatter band nearby can outweigh that state.", "The rest of the states lies in shells that aren't named, such as most elements' outer s, or in no orbital, as between the atoms. Most metals' empty p shells aren't projected on, so their neighbours' counts and shares take in part of that weight.", "The d shell of Np is wide enough to take in part of the neighbours' states, so its weight in the filled states can be too high.", "These states are calculated without spin–orbit coupling, which would split Br 4p, Hg 5d and In 5p.", "The remaining notes are on the crystal's structure and ground state.", "The ground state's moments on neptunium are the spins alone, without the orbital moments that spin–orbit coupling brings. The real moments on neptunium, and their order, may be quite different, or they may vanish.", "r²SCAN+U can choose the wrong magnetic order, or give one to a crystal that really has none."], "caution": "The crystal's structure or ground state is in some doubt; see the notes after the results.", "structure": {"cell": {"a": 7.873, "c": 23.234}, "sites": [["Hg", "3a", 0, 0, 0], ["In", "3a", 0, 0, 0.1474], ["In", "3a", 0, 0, 0.678], ["Np", "3a", 0, 0, 0.501], ["Br", "9b", 0.0586, 0.3151, 0.4336], ["Br", "9b", 0.0891, 0.736, 0.2384]], "relaxed_in": "r²SCAN+U (U = 1 eV on Np)", "starting_structure": "a calculated one from the Alexandria database"}, "values": {"filled_shells": {"Hg 5d": {"electrons_per_atom": 10.0, "centre_eV": -4.62, "lower_mark_eV": -4.7, "upper_mark_eV": -4.5}, "In 5s": {"electrons_per_atom": 1.9, "centre_eV": -2.45, "lower_mark_eV": -4.6, "upper_mark_eV": -0.3}, "In 5p": {"electrons_per_atom": 0.8, "centre_eV": null, "lower_mark_eV": null, "upper_mark_eV": -1.5}, "Np 6d": {"electrons_per_atom": 2.2, "centre_eV": null, "lower_mark_eV": null, "upper_mark_eV": -2.1}, "Np 5f": {"electrons_per_atom": 3.8, "centre_eV": -2.0, "lower_mark_eV": -2.7, "upper_mark_eV": -1.2}, "Br 4p": {"electrons_per_atom": 5.3, "centre_eV": -2.42, "lower_mark_eV": -3.7, "upper_mark_eV": -1.3}}, "shares_within_0.3_eV_of_the_valence_band_top_percent": {"In 5s": 44, "Br 4p": 34, "Np 6d": 3, "Np 5f": 3, "In 5p": 1, "the rest": 14}, "shares_within_0.3_eV_of_the_conduction_band_bottom_percent": {"Np 5f": 82, "Br 4p": 15, "In 5p": 1, "In 5s": 1, "the rest": 1}, "shares_of_the_highest_filled_state_percent": {"In 5s": 47, "Br 4p": 39, "Np 6d": 4, "Np 5f": 2, "the rest": 7}, "shares_of_the_lowest_empty_state_percent": {"Np 5f": 83, "Br 4p": 13, "In 5p": 2, "the rest": 1}}, "ground_state": {"method": "r²SCAN+U", "program": "dft", "energy_above_hull_meV_per_atom": 144, "magnetic_order": "antiferromagnetic", "kind_of_order_is_decided_in_this_method": false}, "notes_on_the_results": {"notes": ["Part of In 5p lies far down, among the s bands, which pull its lower mark down to −14.5 eV, and can pull its centre too, which comes out at −4.11 eV, so neither is given as a value.", "Part of Np 6d lies far down, among the s bands, which pull its lower mark down to −14.7 eV, and can pull its centre too, which comes out at −4.70 eV, so neither is given as a value.", "The remaining notes are on the crystal's structure and ground state.", "The magnetic order is undecided, since the lowest states are too close to rank with confidence. The spins lie 7.9 Å or more apart and hardly couple, so they would be paramagnetic at all but the lowest temperatures.", "The electrons with a U may settle in several states, and this is the lowest that a search found in this cell."]}, "run_times": {"this_property": ["r²SCAN+U single point with density of states (20 atoms, 48 k-points, 245-point k-mesh for the density of states, spin-polarised): 5.6 min on 16 vCPUs (Intel Xeon)."]}}